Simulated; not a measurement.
{"material": "amorphous Si₀.₇Mg₀.₃O₁.₇ on monolayer MoS₂", "family": "amorphous insulators on monolayer channels", "design": {"channel": "MoS2", "host": "Si", "guest": "Mg", "share": 0.3, "nitrogen": 0}, "what": "one periodic stack of amorphous Si₀.₇Mg₀.₃O₁.₇ and monolayer MoS₂, with two interfaces", "formula": "Mg15Mo12H8O89S24Si35", "method": "A stack is periodic, with one perfect trigonal prismatic sheet of 12 formula units between the two faces of a film of the insulator. The film was melted and quenched alone by the learned potential PET-MAD, with every mass set to 25 u, and four hydrogens on each face, which extra anions balance (two H₂O in an oxide). Restraints kept it within 21 Å, the anions apart, and each hydrogen on an anion near its face. That potential, with D3's dispersion, laid the sheet on the film and set the stack's height. Then r²SCAN+rVV10 relaxed its atoms for up to about eight steps at Γ, and r²SCAN at one other k-point lined up the sheet and the film's middle by the potentials at their atoms. The insulator's edges are medians over 6 cells of the glass alone, which PET-MAD quenched and r²SCAN relaxed. They are from PBE0 with 1/ε∞ of exact exchange, in one snapshot of PET-MAD's zero-point and 300 K vibrations. The sheet is cut from the 2H crystal, as r²SCAN+rVV10 relaxes that. Its edges are the free sheet's in HSE06, each moved as spin–orbit coupling moves r²SCAN's. The code is our DFT code, but for the crystal, the spin–orbit shifts and the glass's ε∞, which are VASP's.", "check_against_measurements": {"summary": "This method failed its check, against 20 barriers for holes by photoemission on MoS₂ and WS₂ of one or more layers. A change of insulator was 1.31 eV off (root mean square), where 0.5 was allowed and predicting no change gives 1.28. The values were 1.0 eV off, and the worst, one each of TiO₂ and ZnO, 2.5 eV. Three changes of channel on silica were 0.95 eV off, against 0.57. Six conduction edges by internal photoemission were from 0.4 eV too low to 1.4 eV too high. These figures are from before hydrogen was tethered to the anions in the melt. The channel's gap, which the barrier for electrons subtracts, is unchecked, as are the density, the permittivity and the bonds.", "properties": {}}, "caveats": ["The barriers rest on the dipoles of the film's faces, which the potential and the assumed amount of hydrogen set, and the standard errors leave that out. The potential feels no long-range field, and nothing keeps a film unpolarised. So a stack's barriers are for the film's middle, between faces whose own can differ by 2 eV. An insulator that is grown on a sheet may meet it quite differently, and its screening of the sheet's gap isn't included.", "A stack has a gap if r²SCAN gives it over 0.3 eV at its one k-point. The others are averaged in, and the mean is unsound if they are the majority.", "By our own rule, a cell is partly crystallised if its cations' strongest Bragg peak is over half a perfect crystal's. Glassy ones have 0.15 to 0.4 of it, and some lie between.", "The hybrid's gaps of these glasses can miss those of real films by about 2 eV either way. Silica's is 9.9 eV against a measured 8.9 (Afanas'ev and Stesmans, 2000).", "The quick quench leaves defects in some films, such as molecules of water, or silicon with under four anions."], "against_photoemission": "This very pair wasn't compared. In the check's SiO₂ on monolayer MoS₂, the insulator's conduction edge over the channel's valence edge is 1.41 eV above one group's measured value. In the check's SiO₂ on multilayer MoS₂, the insulator's conduction edge over the channel's valence edge is 0.97 eV above one group's measured value. This design may miss by another amount.", "this_stack": {"electron_barrier_ev": 3.235, "hole_barrier_ev": 3.121, "r2scan_gap_at_one_k_point_ev": 1.767}, "mean_of_all_stacks": {"electron_barrier_ev": 2.945, "hole_barrier_ev": 3.411, "percent_with_a_gap": 100.0}, "partly_crystallised": false, "strongest_bragg_peak_of_the_cations": 0.184, "closest_pair_across_without_hydrogen": {"atoms": "S–O", "angstrom": 3.15}, "hydrogens_on_no_anion": 0, "oxygens_with_two_or_more_hydrogens": 2, "silicons_with_under_four_anions": 0, "quench_ps": 14.4, "structure_from_learned_potential": {"lattice_angstrom": [[11.0, 0.0, 0.0], [-5.5, 9.526, 0.0], [0.0, 0.0, 26.778]], "sites_fractional": [["Mo", 0.1614, 0.6721, 0.0493], ["S", 0.8268, 0.3378, 0.9911], ["S", 0.8277, 0.3379, 0.1072], ["Mo", 0.3279, 0.0048, 0.0502], ["S", 0.9947, 0.6727, 0.9918], ["S", 0.9946, 0.6714, 0.1077], ["Mo", 0.1606, 0.1716, 0.0498], ["S", 0.8263, 0.8383, 0.993], ["S", 0.8276, 0.8393, 0.1081], ["Mo", 0.3279, 0.5048, 0.0493], ["S", 0.994, 0.1706, 0.9913], ["S", 0.9937, 0.173, 0.1074], ["Mo", 0.4947, 0.8387, 0.0499], ["S", 0.1614, 0.5052, 0.9912], ["S", 0.159, 0.5047, 0.1064], ["Mo", 0.4942, 0.338, 0.0495], ["S", 0.1626, 0.0059, 0.9923], ["S", 0.1613, 0.0058, 0.1084], ["Mo", 0.6602, 0.6709, 0.0502], ["S", 0.3276, 0.3376, 0.9913], ["S", 0.3282, 0.3383, 0.1075], ["Mo", 0.8269, 0.0061, 0.05], ["S", 0.4954, 0.6723, 0.9917], ["S", 0.4941, 0.672, 0.1079], ["Mo", 0.6604, 0.1709, 0.0494], ["S", 0.3286, 0.8391, 0.9918], ["S", 0.3273, 0.8379, 0.1078], ["Mo", 0.8273, 0.5047, 0.0495], ["S", 0.4935, 0.1711, 0.9917], ["S", 0.4947, 0.1721, 0.1078], ["Mo", 0.9951, 0.8391, 0.0503], ["S", 0.6603, 0.5052, 0.9918], ["S", 0.6608, 0.5044, 0.1078], ["Mo", 0.9936, 0.3374, 0.0488], ["S", 0.6607, 0.0048, 0.9916], ["S", 0.6605, 0.006, 0.1079], ["O", 0.2801, 0.9002, 0.6333], ["O", 0.8337, 0.1174, 0.6234], ["Mg", 0.2704, 0.326, 0.8247], ["Mg", 0.1002, 0.8686, 0.753], ["O", 0.0636, 0.6034, 0.7054], ["Si", 0.2084, 0.7047, 0.3244], ["O", 0.1854, 0.3249, 0.4792], ["O", 0.9928, 0.8911, 0.893], ["O", 0.3067, 0.7911, 0.5247], ["O", 0.8114, 0.4088, 0.6452], ["Si", 0.0416, 0.9344, 0.4146], ["Mg", 0.5485, 0.5685, 0.8051], ["Si", 0.3211, 0.6332, 0.7786], ["O", 0.2822, 0.1111, 0.6867], ["Mg", 0.0717, 0.3723, 0.3367], ["Si", 0.9087, 0.4533, 0.5967], ["O", 0.9873, 0.8098, 0.6898], ["O", 0.9907, 0.0453, 0.6986], ["O", 0.4903, 0.3176, 0.7361], ["O", 0.6022, 0.7028, 0.7261], ["O", 0.6853, 0.9395, 0.2321], ["Si", 0.6323, 0.8602, 0.2854], ["O", 0.8169, 0.552, 0.3772], ["O", 0.4374, 0.9738, 0.445], ["O", 0.6829, 0.2247, 0.3603], ["Mg", 0.7592, 0.92, 0.5835], ["O", 0.3427, 0.2205, 0.4688], ["Si", 0.774, 0.75, 0.4784], ["O", 0.6652, 0.7602, 0.4383], ["O", 0.5829, 0.3506, 0.4248], ["O", 0.2514, 0.1643, 0.293], ["O", 0.4034, 0.7001, 0.452], ["Si", 0.5163, 0.2819, 0.7966], ["Si", 0.8995, 0.8508, 0.3076], ["Si", 0.9931, 0.2481, 0.6247], ["O", 0.8415, 0.5535, 0.8791], ["O", 0.9725, 0.1877, 0.7744], ["O", 0.1286, 0.1782, 0.2084], ["Si", 0.4512, 0.9825, 0.3078], ["O", 0.0391, 0.612, 0.3171], ["O", 0.2691, 0.8696, 0.7415], ["O", 0.8104, 0.3788, 0.5488], ["O", 0.6581, 0.1488, 0.4932], ["Si", 0.341, 0.2701, 0.7068], ["O", 0.1488, 0.5343, 0.4921], ["Si", 0.7484, 0.4824, 0.4308], ["O", 0.5578, 0.9243, 0.3209], ["O", 0.7847, 0.4142, 0.2908], ["O", 0.9869, 0.8873, 0.3589], ["O", 0.3611, 0.3847, 0.668], ["O", 0.0276, 0.9424, 0.8038], ["O", 0.0854, 0.0965, 0.4249], ["O", 0.9756, 0.6765, 0.7844], ["O", 0.5064, 0.7013, 0.272], ["Si", 0.3478, 0.0662, 0.6388], ["Mg", 0.4461, 0.9772, 0.7665], ["O", 0.4668, 0.3737, 0.8275], ["Mg", 0.1931, 0.7504, 0.5847], ["O", 0.819, 0.3959, 0.4517], ["Si", 0.0285, 0.0243, 0.8536], ["Si", 0.1015, 0.1373, 0.2675], ["O", 0.7151, 0.7061, 0.8356], ["O", 0.7405, 0.9406, 0.7722], ["Mg", 0.265, 0.7576, 0.6869], ["Si", 0.4335, 0.3472, 0.4304], ["O", 0.0078, 0.9589, 0.6069], ["Mg", 0.6628, 0.1053, 0.6638], ["O", 0.0194, 0.394, 0.6013], ["O", 0.1555, 0.1739, 0.8654], ["Si", 0.5937, 0.842, 0.744], ["O", 0.3692, 0.4364, 0.296], ["O", 0.3042, 0.84, 0.2879], ["Si", 0.7717, 0.2941, 0.7759], ["O", 0.5313, 0.3327, 0.3136], ["Si", 0.1774, 0.177, 0.4736], ["Mg", 0.913, 0.6147, 0.6687], ["O", 0.5587, 0.8785, 0.578], ["Si", 0.1362, 0.097, 0.5799], ["O", 0.3547, 0.526, 0.808], ["O", 0.7609, 0.8021, 0.5317], ["O", 0.3941, 0.6148, 0.5429], ["Si", 0.6465, 0.673, 0.6695], ["O", 0.2891, 0.1185, 0.5912], ["O", 0.9327, 0.4149, 0.7759], ["Si", 0.5039, 0.651, 0.4262], ["O", 0.2486, 0.5797, 0.3153], ["O", 0.8796, 0.0326, 0.8553], ["Si", 0.404, 0.5902, 0.313], ["O", 0.5271, 0.6525, 0.6294], ["O", 0.4691, 0.7924, 0.7875], ["Si", 0.0816, 0.3833, 0.4627], ["O", 0.0418, 0.2207, 0.2975], ["O", 0.9964, 0.9659, 0.2667], ["O", 0.9292, 0.8395, 0.4551], ["Si", 0.8713, 0.5653, 0.3194], ["O", 0.1116, 0.2233, 0.5982], ["Si", 0.8325, 0.0791, 0.8055], ["O", 0.6997, 0.2317, 0.723], ["O", 0.4768, 0.635, 0.3667], ["Mg", 0.9061, 0.7369, 0.8386], ["Si", 0.4503, 0.7143, 0.5926], ["O", 0.9975, 0.6227, 0.5978], ["Mg", 0.6345, 0.3485, 0.6777], ["O", 0.1766, 0.6166, 0.7996], ["Si", 0.3143, 0.917, 0.405], ["O", 0.7561, 0.8557, 0.3158], ["O", 0.0627, 0.3014, 0.6825], ["O", 0.3466, 0.3048, 0.3788], ["O", 0.3946, 0.025, 0.3578], ["O", 0.3046, 0.6722, 0.623], ["Mg", 0.5919, 0.1589, 0.4227], ["O", 0.1818, 0.9264, 0.4245], ["O", 0.9371, 0.274, 0.4924], ["O", 0.5441, 0.127, 0.2761], ["O", 0.2175, 0.2504, 0.7484], ["O", 0.2709, 0.4714, 0.2064], ["Mg", 0.4998, 0.9598, 0.5133], ["O", 0.3161, 0.6173, 0.7194], ["Si", 0.8028, 0.2944, 0.4989], ["Si", 0.308, 0.655, 0.5022], ["O", 0.8586, 0.6907, 0.2926], ["Si", 0.6395, 0.2719, 0.3111], ["O", 0.7467, 0.5884, 0.4714], ["O", 0.6988, 0.5626, 0.6736], ["O", 0.2495, 0.7598, 0.3811], ["O", 0.5602, 0.9321, 0.7054], ["O", 0.0721, 0.3974, 0.4047], ["O", 0.7759, 0.8318, 0.6515], ["Si", 0.3737, 0.3016, 0.3196], ["O", 0.6887, 0.3672, 0.8021], ["Mg", 0.2691, 0.4949, 0.6631], ["O", 0.7499, 0.1645, 0.8129], ["Si", 0.058, 0.1937, 0.7259], ["O", 0.4497, 0.1212, 0.8053], ["O", 0.1092, 0.0754, 0.521], ["O", 0.5172, 0.156, 0.6433], ["Si", 0.9466, 0.911, 0.6631], ["Si", 0.0389, 0.5821, 0.7649], ["O", 0.4646, 0.4987, 0.448], ["H", 0.3533, 0.4797, 0.2224], ["H", 0.7737, 0.0256, 0.2317], ["H", 0.1673, 0.2777, 0.2017], ["H", 0.3059, 0.5425, 0.1809], ["H", 0.7237, 0.7968, 0.8403], ["H", 0.8993, 0.5266, 0.8976], ["H", 0.9509, 0.8867, 0.9252], ["H", 0.7844, 0.4763, 0.8562]]}, "structure_after_r2scan": {"lattice_angstrom": [[11.0, 0.0, 0.0], [-5.5, 9.526, 0.0], [0.0, 0.0, 26.778]], "sites_fractional": [["Mo", 0.1522, 0.7052, 0.0499], ["S", 0.8181, 0.371, 0.9916], ["S", 0.8183, 0.3704, 0.1083], ["Mo", 0.3187, 0.0378, 0.0503], ["S", 0.9852, 0.7043, 0.9921], ["S", 0.9855, 0.7045, 0.1086], ["Mo", 0.1516, 0.2041, 0.0504], ["S", 0.8177, 0.8709, 0.9926], ["S", 0.8186, 0.8712, 0.1087], ["Mo", 0.3189, 0.5374, 0.0498], ["S", 0.9851, 0.2036, 0.9916], ["S", 0.9847, 0.2047, 0.1085], ["Mo", 0.4852, 0.8708, 0.0502], ["S", 0.1519, 0.5377, 0.9915], ["S", 0.1514, 0.538, 0.1072], ["Mo", 0.4853, 0.3708, 0.05], ["S", 0.1529, 0.0387, 0.9923], ["S", 0.1522, 0.0377, 0.1088], ["Mo", 0.6514, 0.7035, 0.0505], ["S", 0.3183, 0.3702, 0.9916], ["S", 0.3188, 0.3709, 0.1082], ["Mo", 0.8184, 0.0382, 0.0503], ["S", 0.4856, 0.7042, 0.9918], ["S", 0.4845, 0.7036, 0.1086], ["Mo", 0.6514, 0.204, 0.05], ["S", 0.3191, 0.8716, 0.9917], ["S", 0.3186, 0.871, 0.1085], ["Mo", 0.8184, 0.5377, 0.0503], ["S", 0.4849, 0.2042, 0.9916], ["S", 0.4854, 0.2044, 0.1085], ["Mo", 0.9859, 0.8715, 0.0505], ["S", 0.6517, 0.5376, 0.9918], ["S", 0.6517, 0.5371, 0.1087], ["Mo", 0.9846, 0.3702, 0.0497], ["S", 0.6517, 0.0374, 0.9918], ["S", 0.6515, 0.0379, 0.1085], ["O", 0.2824, 0.8922, 0.633], ["O", 0.8378, 0.1093, 0.6234], ["Mg", 0.2725, 0.3174, 0.8258], ["Mg", 0.1011, 0.8588, 0.7536], ["O", 0.0649, 0.5934, 0.706], ["Si", 0.2136, 0.6987, 0.324], ["O", 0.1929, 0.3193, 0.4797], ["O", 0.9906, 0.8827, 0.8944], ["O", 0.3124, 0.7843, 0.5238], ["O", 0.8142, 0.4, 0.6447], ["Si", 0.0454, 0.9284, 0.4145], ["Mg", 0.551, 0.5568, 0.8047], ["Si", 0.3242, 0.6244, 0.7782], ["O", 0.2856, 0.1035, 0.6867], ["Mg", 0.0892, 0.3631, 0.3377], ["Si", 0.9128, 0.4452, 0.5965], ["O", 0.9904, 0.8007, 0.6898], ["O", 0.9935, 0.0365, 0.6986], ["O", 0.493, 0.3085, 0.7371], ["O", 0.6046, 0.6947, 0.726], ["O", 0.6831, 0.9292, 0.2297], ["Si", 0.6353, 0.8524, 0.2834], ["O", 0.8233, 0.543, 0.3766], ["O", 0.4427, 0.9671, 0.444], ["O", 0.6871, 0.2165, 0.3588], ["Mg", 0.7636, 0.9112, 0.5832], ["O", 0.3474, 0.2118, 0.4684], ["Si", 0.7793, 0.7407, 0.4785], ["O", 0.6696, 0.7512, 0.4389], ["O", 0.5888, 0.3417, 0.4238], ["O", 0.2602, 0.1556, 0.2905], ["O", 0.4057, 0.6886, 0.4507], ["Si", 0.5183, 0.2722, 0.7976], ["Si", 0.9041, 0.8432, 0.3068], ["Si", 0.9969, 0.2405, 0.625], ["O", 0.8401, 0.5453, 0.8806], ["O", 0.974, 0.1786, 0.7741], ["O", 0.1283, 0.176, 0.2093], ["Si", 0.4564, 0.976, 0.3067], ["O", 0.0452, 0.6092, 0.3159], ["O", 0.2702, 0.8609, 0.7412], ["O", 0.8158, 0.3711, 0.5482], ["O", 0.6644, 0.1396, 0.493], ["Si", 0.3445, 0.262, 0.7075], ["O", 0.1526, 0.5269, 0.4925], ["Si", 0.7542, 0.4733, 0.4301], ["O", 0.5632, 0.9178, 0.3195], ["O", 0.7904, 0.4077, 0.2895], ["O", 0.9877, 0.8804, 0.359], ["O", 0.3667, 0.3778, 0.6688], ["O", 0.0308, 0.934, 0.8048], ["O", 0.0894, 0.0905, 0.4251], ["O", 0.9787, 0.6681, 0.7854], ["O", 0.5088, 0.6925, 0.271], ["Si", 0.351, 0.0584, 0.6389], ["Mg", 0.4453, 0.9656, 0.7679], ["O", 0.4681, 0.3629, 0.8287], ["Mg", 0.1968, 0.7434, 0.5838], ["O", 0.8237, 0.3856, 0.4511], ["Si", 0.0294, 0.0157, 0.8543], ["Si", 0.1072, 0.127, 0.2676], ["O", 0.7175, 0.6964, 0.8347], ["O", 0.7426, 0.9322, 0.7722], ["Mg", 0.2657, 0.749, 0.6868], ["Si", 0.4385, 0.3366, 0.4292], ["O", 0.0119, 0.9515, 0.607], ["Mg", 0.6669, 0.0981, 0.6643], ["O", 0.0236, 0.3861, 0.6013], ["O", 0.1562, 0.1653, 0.8666], ["Si", 0.596, 0.8341, 0.7437], ["O", 0.3682, 0.4264, 0.2969], ["O", 0.3101, 0.8326, 0.2869], ["Si", 0.7746, 0.2863, 0.7766], ["O", 0.5381, 0.3281, 0.3119], ["Si", 0.1829, 0.1704, 0.4737], ["Mg", 0.9161, 0.6058, 0.6686], ["O", 0.5638, 0.8704, 0.5772], ["Si", 0.1405, 0.0899, 0.5801], ["O", 0.3579, 0.5167, 0.8072], ["O", 0.7654, 0.79, 0.5324], ["O", 0.3995, 0.6077, 0.5421], ["Si", 0.6495, 0.665, 0.6696], ["O", 0.2935, 0.1116, 0.5913], ["O", 0.9359, 0.4065, 0.7776], ["Si", 0.509, 0.6418, 0.4256], ["O", 0.2542, 0.5733, 0.3166], ["O", 0.881, 0.0244, 0.8554], ["Si", 0.4089, 0.5823, 0.3127], ["O", 0.5307, 0.6443, 0.6291], ["O", 0.4713, 0.784, 0.7873], ["Si", 0.0877, 0.3759, 0.4632], ["O", 0.0467, 0.2043, 0.3007], ["O", 0.005, 0.9552, 0.2657], ["O", 0.9346, 0.8333, 0.4555], ["Si", 0.8768, 0.5578, 0.3187], ["O", 0.1158, 0.2159, 0.5986], ["Si", 0.8345, 0.0708, 0.8055], ["O", 0.7045, 0.2258, 0.7232], ["O", 0.4865, 0.6297, 0.3657], ["Mg", 0.9087, 0.7282, 0.8399], ["Si", 0.4547, 0.7067, 0.5921], ["O", 0.0016, 0.6146, 0.5976], ["Mg", 0.6378, 0.3411, 0.6777], ["O", 0.1805, 0.6083, 0.7996], ["Si", 0.3192, 0.9119, 0.404], ["O", 0.7616, 0.8506, 0.313], ["O", 0.0659, 0.2932, 0.6828], ["O", 0.3516, 0.2908, 0.3777], ["O", 0.3989, 0.0185, 0.3564], ["O", 0.309, 0.665, 0.6222], ["Mg", 0.6009, 0.151, 0.4219], ["O", 0.1866, 0.9212, 0.4235], ["O", 0.9429, 0.2651, 0.4925], ["O", 0.5485, 0.1203, 0.2747], ["O", 0.2201, 0.2411, 0.7487], ["O", 0.2237, 0.4683, 0.2135], ["Mg", 0.5046, 0.9524, 0.5127], ["O", 0.3192, 0.61, 0.7189], ["Si", 0.8087, 0.2858, 0.4987], ["Si", 0.3128, 0.6473, 0.5016], ["O", 0.8608, 0.6822, 0.2925], ["Si", 0.6449, 0.2652, 0.3097], ["O", 0.7533, 0.58, 0.4706], ["O", 0.7017, 0.5544, 0.6741], ["O", 0.2545, 0.7544, 0.3806], ["O", 0.5629, 0.9237, 0.7049], ["O", 0.0788, 0.3902, 0.4052], ["O", 0.7795, 0.8236, 0.6514], ["Si", 0.3792, 0.2932, 0.3181], ["O", 0.6907, 0.3586, 0.8027], ["Mg", 0.276, 0.4886, 0.6624], ["O", 0.752, 0.1561, 0.8134], ["Si", 0.0611, 0.185, 0.726], ["O", 0.4523, 0.1114, 0.8064], ["O", 0.1141, 0.0688, 0.5211], ["O", 0.5204, 0.148, 0.6436], ["Si", 0.9502, 0.9025, 0.6632], ["Si", 0.0414, 0.5731, 0.7657], ["O", 0.4693, 0.4885, 0.4463], ["H", 0.3242, 0.5212, 0.2092], ["H", 0.7714, 0.0154, 0.2275], ["H", 0.1593, 0.2756, 0.2062], ["H", 0.1884, 0.5055, 0.1881], ["H", 0.7259, 0.7875, 0.8375], ["H", 0.8917, 0.5173, 0.9022], ["H", 0.9408, 0.8783, 0.9247], ["H", 0.7842, 0.466, 0.8582]]}, "definitions": "The barrier for holes is the channel's valence edge less the insulator's, and that for electrons is the insulator's conduction edge less the channel's. By our own rule, the glass's valence edge passes over one filled level for every 20 anions, which in oxides usually puts it 0.2 to 0.7 eV under the highest, and with nitrogen can put it further. Its conduction edge passes over up to as many empty levels that are spread over fewer than ten atoms.", "run_times": ["r²SCAN and HSE06 on the channel in our DFT code, 2 runs (3 to 12 atoms): 8 to 30 s each on 16 vCPUs (AMD EPYC, Intel Xeon).", "melt, quench and vibrations of the glass with PET-MAD, 6 runs (119 atoms): 2,478 to 2,575 s each on 4 vCPUs (AMD EPYC).", "r²SCAN relaxation of the glass in our DFT code, 6 runs (119 atoms): 84 to 289 s each on 16 vCPUs (AMD EPYC).", "levels of the glass in our DFT code, once with HSE06 and twice with dielectric-dependent PBE0, 6 runs (119 atoms): 257 to 471 s each on 16 vCPUs (AMD EPYC, Intel Xeon).", "melt and quench of the film with PET-MAD, 16 runs (147 atoms): 1,114 to 2,959 s each on 4 vCPUs (AMD EPYC, Intel Xeon).", "relaxation of the sheet on the film with PET-MAD and D3, 16 runs (183 atoms): 528 to 905 s each on 4 vCPUs (AMD EPYC).", "r²SCAN+rVV10 relaxation of the stack in our DFT code, 16 runs (183 atoms): 61 to 139 s each on 16 vCPUs (AMD EPYC)."]}